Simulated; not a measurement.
{"formula": "SrCu2S2", "space_group": "I4_1/amd", "property": "band gap", "method": {"name": "HSE06, without phonons or spin–orbit coupling, but for the values that name the coupling", "program": "dft", "known_error": "In our tests on 80 compounds of Cu or Ag, HSE06 missed the measured gap by 0.35 eV on average, and was usually too narrow."}, "notes": ["Coordinates of k are in the reciprocal axes of the conventional cell."], "caution": "The crystal's structure or ground state is in some doubt; see the notes after the results.", "values": {"band_gap_eV": 3.07, "gap_type": "direct", "valence_top_at": "Γ", "conduction_bottom_at": "Γ", "least_direct_gap_eV": 3.07, "band_gap_with_spin_orbit_eV": 3.06}, "structure": {"origin_choice": 2, "cell": {"a": 6.073, "c": 11.984}, "sites": [["Sr", "4a", 0, 0.75, 0.125], ["Cu", "8d", 0, 0, 0.5], ["S", "8e", 0, 0.25, 0.1238]], "relaxed_in": "r²SCAN", "starting_structure": "a calculated one, made by putting other elements into a structure from the Materials Project or the Crystallography Open Database and relaxing it with the learned potential PET-OMat"}, "ground_state": {"method": "r²SCAN", "program": "dft", "energy_above_hull_meV_per_atom": 42, "band_gap_eV": 2.09, "magnetic_order": "none"}, "notes_on_the_results": {"notes": ["The conduction bands are as low at the zone-boundary point k = (0, 0, 1), to within 0.01 eV.", "The gap with spin–orbit coupling is HSE06's, less the 0.01 eV that the coupling takes from the gap in r²SCAN on this structure.", "The remaining notes are on the crystal's structure and ground state.", "Another structure of this formula, one built by analogy in space group Pnma, lies 30 meV per atom below the crystal."]}, "run_times": {"this_property": ["HSE06 single point with band energies (10 atoms, 75 k-points, bands at 5 k-points): 36 s on 16 vCPUs (Intel Xeon).", "r²SCAN+SOC single point with band energies (10 atoms, 75 k-points, with a search for the band edges over many further k-points): 11 s on 16 vCPUs (AMD EPYC).", "Together these used 13 vCPU-minutes.", "Of these, the runs added for a study of the band edges with spin–orbit coupling (methods run: r²SCAN+SOC) used 2.9 vCPU-minutes.", "A calculation may also rest on runs that weren't added for it."]}}